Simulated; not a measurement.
{"formula": "BiNiTaO6", "space_group": "P4_2nm", "property": "magnetic ground state among collinear orders", "method": {"name": "r²SCAN+U (U = 2.4 eV on Ni)", "program": "dft", "known_error": "On oxides and halides with a U in our tests, it told rightly whether a magnet has a net moment or is an antiferromagnet in 158 of 184, missed measured ordered moments by 0.3 μB on average, and gave an order to 10 of 11 that really have none. Its competing phases and elements may have used one too. Put on one zero, their energies agreed within 0.13 meV per atom in nine of ten, but about one magnetic run in fifty ended in another state."}, "notes": ["The moments are spins alone, and a site's is that within a sphere whose radius is about 0.4 of its atom's shortest bond.", "A label such as O3 counts that element's sites, in the structure's order.", "The values with spin–orbit coupling rest on a further run, with no atom moved and the spins started along c. All the others leave it out.", "In our tests on oxides of divalent Mn or Ni, the gap in r²SCAN with a U was mostly too narrow, by up to 1.8 eV."], "caution": "Some of these results are doubtful; see the notes after them.", "structure": {"cell": {"a": 4.785, "c": 9.419}, "sites": [["Bi", "2a", 0, 0, 0], ["Ni", "2a", 0, 0, 0.3305], ["Ta", "2a", 0, 0, 0.6623], ["O", "4c", 0.1908, 0.1908, 0.5063], ["O", "4c", 0.1938, 0.1938, 0.8244], ["O", "4c", 0.2036, 0.2036, 0.1674]], "relaxed_in": "r²SCAN+U (U = 2.4 eV on Ni)", "starting_structure": "a calculated one from the Alexandria database"}, "values": {"magnetic_order": "antiferromagnetic", "kind_of_order_is_decided_in_this_method": true, "net_moment_μB_per_formula_unit": 0.0, "site_moments_μB": {"Ni": [1.71, -1.71], "O3": [0.03, -0.03]}, "with_spin_orbit": {"sizes_of_spin_moments_μB": {"Ni": 1.71}}, "without_it_on_the_same_k_points": {"sizes_of_spin_moments_μB": {"Ni": 1.71}}, "list_of_orders": [{"order": "the ground state's order (spins opposed in half of the Ni–Ni pairs at 4.78 Å and half at 5.80 Å)", "energy_meV_per_magnetic_atom": -4.2}, {"order": "spins opposed in all of the Ni–Ni pairs at 4.78 Å and half at 5.80 Å", "energy_meV_per_magnetic_atom": -0.8}, {"order": "spins opposed in none of the Ni–Ni pairs at 4.78 Å and all at 5.80 Å", "energy_meV_per_magnetic_atom": -0.5}, {"order": "spins opposed in none of the Ni–Ni pairs at 4.78 Å and half at 5.80 Å", "energy_meV_per_magnetic_atom": -0.2}, {"order": "parallel spins", "energy_meV_per_magnetic_atom": 0}]}, "ground_state": {"method": "r²SCAN+U", "program": "dft", "energy_above_hull_meV_per_atom": 60}, "notes_on_the_results": {"notes": ["By their coarse meshes of k-points, the list's energies can be several meV off.", "Spins are opposed in half of the Ni–Ni pairs at 4.78 Å and in half at 5.80 Å. The spins form (100) layers 2.4 Å apart, two up and two down.", "This is the lowest state found from eight collinear starts. The list's distances and energies, per Ni, are from rougher runs with fewer k-points, on the structure relaxed from parallel spins. With the full k-points, and relaxed only where that promised a gain, this state lies 4.2 meV per Ni below parallel spins. Relaxing this order promised next to no gain, so its structure is the one to which the parallel start relaxed. The list leaves out the state without moments, which lies at +2335."]}}